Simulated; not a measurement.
{"formula": "Rh2CoSb", "space_group": "I4/mmm", "property": "electric field gradients and quadrupole couplings", "method": {"name": "r²SCAN", "program": "dft", "known_error": "In our tests on 74 crystals, none a known magnet or with a U, 83 quadrupole couplings lay typically 10% from the measured ones, but small ones can be far off, and in four salts with nearly degenerate d orbitals Fe's Mössbauer splittings were mostly 1.6 to 3 times too large."}, "notes": ["The gradients are for atoms at rest. Vzz is the tensor's principal value of largest size. A coupling is the size of eQVzz/h, for the isotope's tabulated quadrupole moment Q (Stone, IAEA, INDC(NDS)-0833, 2021).", "Spin–orbit coupling is left out, which can move the gradients at and beside Sb. In our tests it moved some heavy elements' by next to nothing, and Bi's in Bi₂Se₃ by over half.", "The gradients are those of the magnetic state, whose order, uneven filling of the orbitals or slight distortion can give a site a gradient or an asymmetry that the structure's symmetry forbids. Where it makes a site's atoms differ, the largest is given. An NQR line leaves out the hyperfine field of that order, which would split it.", "The remaining notes are on the crystal's structure and ground state.", "r²SCAN puts the magnetic metals Cr, Fe and Co too low in energy beside many of their compounds, so one that has been made can seem unstable, most of all where that element is among its competing phases.", "r²SCAN can give a metal moments that are too large, or that the real one lacks, and can choose the wrong order."], "caution": "Some of these results are doubtful; see the notes after them.", "structure": {"cell": {"a": 4.026, "c": 7.189}, "sites": [["Rh", "4d", 0, 0.5, 0.25], ["Co", "2a", 0, 0, 0], ["Sb", "2b", 0, 0, 0.5]], "relaxed_in": "r²SCAN", "starting_structure": "a calculated one from the Materials Cloud three-dimensional crystals database, as copied in the data set Massive Atomic Diversity"}, "values": {"sites": {"Rh": {"Vzz_1e21_V_per_m2": 3.91, "asymmetry": 0.0}, "Co": {"Vzz_1e21_V_per_m2": -3.53, "asymmetry": 0.0, "isotope": "59Co", "quadrupole_coupling_size_MHz": 35.9, "highest_NQR_line_MHz": 7.69}, "Sb": {"Vzz_1e21_V_per_m2": -6.53, "asymmetry": 0.0, "Vzz_axis": "along c", "isotope": "121Sb", "quadrupole_coupling_size_MHz": 85.8, "highest_NQR_line_MHz": 25.7}}}, "ground_state": {"method": "r²SCAN", "program": "dft", "energy_above_hull_meV_per_atom": 46, "magnetic_order": "ferromagnetic"}, "notes_on_the_results": {"notes": ["By Löwdin's projections, Sb's p orbital along the axis of Vzz holds 1.16 electrons, and the two across it 1.12 each on average. These counts move charge from anions to cations, so they compare only between sites with like neighbours, and to about 0.03 electron. In our tests an imbalance of under 0.2 electron followed the gradient poorly.", "At Rh and Co, a coarser mesh of k-points may change the gradient by up to a quarter, or by 0.04 × 10²¹ V/m² where it is small."]}, "run_times": {"this_property": ["r²SCAN single point with electric field gradients, 2 runs (4 atoms, spin-polarised): 40 s (6,400 k-points) and 53 s (18,000 k-points) on 16 vCPUs (AMD EPYC).", "r²SCAN single point (4 atoms, 3,888 k-points, spin-polarised): 44 s on 4 vCPUs (AMD EPYC).", "Together these used 28 vCPU-minutes."]}}